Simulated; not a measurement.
{"formula": "ScCo2Sb", "space_group": "Fm-3m", "property": "magnetocrystalline anisotropy and orbital moments", "method": {"name": "r²SCAN with spin–orbit coupling, by second variation with a local stand-in for r²SCAN's exchange–correlation kernel in the spins' response", "program": "dft", "known_error": "We haven't tested its orbital moments against measurements."}, "notes": ["Orbital moments are means over a site's atoms, within atomic spheres, in second variation, and positive where parallel to the atom's spin.", "The finest k-mesh has 729 points, with 46 empty bands and a smearing of 0.1 eV.", "The remaining notes are on the crystal's structure and ground state.", "r²SCAN puts the magnetic metals Cr, Fe and Co too low in energy beside many of their compounds, so one that has been made can seem unstable, most of all where that element is among its competing phases.", "r²SCAN can give a metal moments that are too large, or that the real one lacks, and can choose the wrong order."], "structure": {"cell": {"a": 6.182}, "sites": [["Sc", "4a", 0, 0, 0], ["Co", "8c", 0.25, 0.25, 0.25], ["Sb", "4b", 0.5, 0.5, 0.5]], "relaxed_in": "r²SCAN", "starting_structure": "a calculated one from the Alexandria database"}, "values": {"anisotropy_constant_MJ_per_m3": null, "spin_magnetisation_T": 0.39, "orbital_moments_μB": {"spins along a": {"Sc": -0.004, "Co": 0.041}}}, "ground_state": {"method": "r²SCAN", "program": "dft", "energy_above_hull_meV_per_atom": 144, "magnetic_order": "ferromagnetic"}, "notes_on_the_results": {"notes": ["Spin–orbit coupling is added to the collinear state by second variation. In r²SCAN the spin moments within atomic spheres are Sc −0.21, Co 1.27, Sb 0.04 μB.", "The crystal and its order are cubic, so to second order in the coupling no direction is favoured. The fourth-order constant that is left isn't calculated. In a metal it is usually some hundredths of a MJ/m³, but can be much more where an atom has a large orbital moment."]}, "run_times": {"this_property": ["r²SCAN single point with force-theorem magnetic anisotropy (4 atoms, 9×9×9 k-mesh, spin-polarised): 34 s on 4 vCPUs (Intel Xeon)."]}}